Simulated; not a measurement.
{"formula": "Na6Br5Cl", "space_group": "C2/m", "property": "band gap", "method": {"name": "HSE06, without phonons or spin–orbit coupling, but for the values that name the coupling", "program": "dft"}, "notes": ["The change that spin–orbit coupling makes to the gap is from HSE06 made self-consistent with it."], "structure": {"cell": {"a": 7.16, "b": 12.399, "c": 7.158, "beta": 109.49}, "sites": [["Na", "4i", 0.2578, 0, 0.7448], ["Na", "8j", 0.2438, 0.338, 0.7455], ["Br", "2a", 0, 0, 0], ["Br", "4g", 0, 0.3324, 0], ["Br", "4h", 0, 0.1667, 0.5], ["Cl", "2d", 0, 0.5, 0.5]], "relaxed_in": "r²SCAN+rVV10", "starting_structure": "a calculated one from the Alexandria database"}, "values": {"band_gap_eV": 5.56, "gap_type": "direct", "valence_top_at": "Γ", "conduction_bottom_at": "Γ", "least_direct_gap_eV": 5.56, "band_gap_with_spin_orbit_eV": 5.39, "least_direct_gap_with_spin_orbit_eV": 5.39}, "ground_state": {"method": "r²SCAN+rVV10", "program": "dft", "energy_above_hull_meV_per_atom": 4, "band_gap_eV": 5.05, "magnetic_order": "none"}, "notes_on_the_results": {"on_the_method": {"known_error": "In our tests on ten ionic halides to which it gave 4 to 6 eV, HSE06 was 1.1 to 2.6 eV narrower than the measured band gap."}}, "run_times": {"this_property": ["HSE06 single point with band energies, 2 runs (12 atoms): 17 s (18 k-points, bands at 4 k-points) and 33 s (3×3×3 k-mesh, bands at 5 k-points) on 16 vCPUs (Intel Xeon).", "r²SCAN+SOC single point with band energies (12 atoms, 3×3×3 k-mesh, with a search for the band edges over many further k-points): 14 s on 16 vCPUs (Intel Xeon).", "HSE06+SOC single point (12 atoms, 18 k-points): 50 s on 16 vCPUs (Intel Xeon).", "r²SCAN single point, 2 runs (12 atoms): 9 s (36 k-points) and 16 s (135 k-points) on 4 vCPUs (Intel Xeon).", "r²SCAN single point with band energies (12 atoms, 36 k-points, bands at 83 k-points): 7 s on 16 vCPUs (AMD EPYC).", "r²SCAN single point with band energies (12 atoms, 36 k-points, bands at 11 k-points): 11 s on 4 vCPUs (Intel Xeon).", "Together these used 35 vCPU-minutes."]}}